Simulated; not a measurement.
{"formula": "TiRhSb", "space_group": "F-43m", "property": "surface energy and band edges", "of": {"face": "(1 1 1)", "terminations": ["Sb, with Rh at 0.88 Å beneath it as cut", "Ti, with Rh at 0.88 Å beneath it as cut"]}, "method": {"name": "r²SCAN on a slab, with HSE06 for the band edges that are marked so", "program": "dft", "known_error": "In our tests on ten faces, ionisation energies were on average 0.4 eV off in HSE06 and 0.8 in r²SCAN, and up to 1.1 and 1.7 too low (MgO), and seven faces' affinities 0.3 and 0.4 eV off on average, and up to 0.9 and 1.2; the surface energy is untested."}, "notes": ["The band edges given are the crystal's own.", "The surface stress is rough: in our test on one face of a metal, it went from 0.8 to 1.9 N/m with the mesh and the thickness.", "The cut breaks 18.6 Ti–Sb (3.05 Å), 6.2 Rh–Sb (2.64 Å) and 6.2 Ti–Rh (2.64 Å) bonds per nm², for the two new faces together.", "The slab's two sides differ, so its energy and stress are their means, and any pair of numbers is in the order of the terminations.", "The slab is bare and stoichiometric. A learned potential (PET-OMat) chose its cut and starting positions, from which r²SCAN relaxed it, with its middle held. A reconstruction may have been missed.", "The values leave out spin–orbit coupling."], "caution": "Some of these results are doubtful; see the notes after them.", "structure": {"cell": {"a": 6.105}, "sites": [["Ti", "4a", 0, 0, 0], ["Rh", "4c", 0.25, 0.25, 0.25], ["Sb", "4b", 0.5, 0.5, 0.5]], "relaxed_in": "r²SCAN", "starting_structure": "a calculated one from the Materials Cloud three-dimensional crystals database, as copied in the data set Massive Atomic Diversity", "slab": {"atoms": 18, "thickness_A": 21.1, "surface_cell": {"a": 4.32, "b": 4.32, "gamma": 120.0}}}, "values": {"mean_surface_energy_J_per_m2": 1.82, "ionisation_energy_eV": [4.9, 3.88], "electron_affinity_eV": [3.96, 2.94], "ionisation_energy_hse06_eV": [4.96, 4.21], "electron_affinity_hse06_eV": [3.48, 2.73], "work_function_eV": [4.66, 3.64], "mean_tensile_surface_stress_averaged_over_directions_N_per_m": 0.1, "outer_atoms_move_out_from_slab_middle_A": [{"Sb": -0.16}, {"Ti": -0.19}]}, "ground_state": {"method": "r²SCAN", "program": "dft", "energy_above_hull_meV_per_atom": 0, "magnetic_order": "none"}, "notes_on_the_results": {"notes": ["The slab has no gap, because its faces have states of their own or charge passes between them. Moments or a larger reconstruction could open a gap and lower the energy.", "The band edges in HSE06 rest on its gap for the crystal, of 1.48 eV. In our tests on eight semiconductors of Ru or Ir, HSE06's gaps were 0.3 eV wider than measured on average, and r²SCAN's were the nearer in six.", "HSE06 was run on a mesh that is coarse for a slab with no gap, so its band edges are less sure.", "The remaining notes are on the crystal's structure and ground state.", "Without spin–orbit coupling, a narrow gap in r²SCAN of a compound of Sb, Te, Hg or Tl can be too wide as well as too narrow."]}, "run_times": {"this_property": ["The learned potential PET-OMat, first guess at the structure, which DFT may not use (3 atoms): 10 s on 4 vCPUs (AMD EPYC).", "The learned potential PET-OMat, screening and relaxations of candidate slabs, 3 runs (at most 128 atoms): from 20 s (1 face) to 91 s (7 faces) on 16 vCPUs (AMD EPYC), summing to 2.4 min.", "r²SCAN relaxation in a fixed cell, 6 runs (cell with vacuum): from 14 s (12 atoms, 36 k-points, 4 steps) to 1.9 min (15 atoms, 81 k-points, 4 steps) on 4 vCPUs, summing to 4.6 min.", "r²SCAN relaxation in a fixed cell, 4 runs (cell with vacuum): from 31 s (18 atoms, 81 k-points, 4 steps) to 1.7 min (42 atoms, 36 k-points, 2 steps) on 16 vCPUs (Intel Xeon), summing to 3.5 min.", "r²SCAN relaxation in a fixed cell (30 atoms, 36 k-points, cell with vacuum, 4 steps): 4 s on one H100 GPU.", "r²SCAN single point, 16 runs: from 13 s (3 atoms, 490 k-points) to 2.4 min (30 atoms, 81 k-points, cell with vacuum) on 4 vCPUs, summing to 12 min.", "r²SCAN single point, 6 runs (cell with vacuum): from 13 s (18 atoms, 169 k-points) to 94 s (42 atoms, 81 k-points) on 16 vCPUs, summing to 4.0 min.", "r²SCAN single point with band energies, 2 runs (cell with vacuum): 67 s (30 atoms, 35 k-points, bands at 26 k-points) and 2.4 min (42 atoms, 81 k-points, bands at 16 k-points) on 16 vCPUs (Intel Xeon).", "r²SCAN single point with band energies (3 atoms, 7×7×7 k-mesh, bands at 1 k-point): 5 s on 4 vCPUs (Intel Xeon).", "HSE06 single point with band energies (3 atoms, 7×7×7 k-mesh, bands at 3 k-points): 24 s on 16 vCPUs (Intel Xeon).", "HSE06 single point, 4 runs (cell with vacuum): from 52 s (21 atoms, 12 k-points) to 4.0 min (30 atoms, 16 k-points) on 16 vCPUs (Intel Xeon), summing to 7.0 min.", "Together these used 6.7 vCPU-hours and 4 s of an H100.", "These runs were for 4 cuts of its faces together."]}}